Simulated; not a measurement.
{"formula": "BiGaO3", "space_group": "R-3", "property": "spin–orbit splittings at the band edges", "method": {"name": "r²SCAN with spin–orbit coupling", "program": "dft", "known_error": "In our tests on 11 semiconductors with no atom heavier than tellurium, r²SCAN's split-off energies were typically 5% under the measured ones (in Carrier and Wei, arXiv:cond-mat/0403409), while its gaps are usually too narrow, and its spin splittings have had only one test against measurement (Sakano et al., arXiv:1205.3005)."}, "notes": ["The bands, and so the gap, were made self-consistent with spin–orbit coupling, with no atom moved.", "The crystal has an inversion, which with time reversal keeps every level twofold, so no band's spins are split.", "Coordinates of k are in the reciprocal axes of the conventional cell.", "The remaining notes are on the crystal's structure and ground state.", "Without spin–orbit coupling, a wide gap in r²SCAN+rVV10 of an oxide of Bi is typically within about 10% of the measured edge of absorption.", "With spin–orbit coupling a gap in r²SCAN+rVV10 is usually too narrow, so it needn't be nearer the real one than the gap without."], "caution": "The crystal's structure or ground state is in some doubt; see the notes after the results.", "structure": {"cell": {"a": 5.131, "c": 19.093}, "sites": [["Bi", "6c", 0, 0, 0.108], ["Ga", "6c", 0, 0, 0.3339], ["O", "18f", 0.0008, 0.3606, 0.943]], "relaxed_in": "r²SCAN+rVV10", "starting_structure": "a calculated one from the Open Quantum Materials Database"}, "values": {"r²SCAN_gap_without_the_coupling_eV": 3.43, "r²SCAN_gap_with_the_coupling_eV": 3.29, "valence_top_at": "near k = (0.64, −0.39, 0.77)", "conduction_bottom_at": "near k = (0.57, −0.27, 0.51)", "valence_spin_splitting_meV": 0, "valence_spin_splitting_coefficient_α_eV_Å": 0, "conduction_spin_splitting_meV": 0, "conduction_spin_splitting_coefficient_α_eV_Å": 0}, "ground_state": {"method": "r²SCAN+rVV10", "program": "dft", "energy_above_hull_meV_per_atom": 75, "magnetic_order": "none"}, "notes_on_the_results": {"notes": ["Without the coupling, neither edge is a threefold level that lies clear of the other bands, so no split-off energy is given.", "The remaining notes are on the crystal's structure and ground state.", "Another structure of this formula, a measured one (COD 4002370) in space group Pcca, lies 59 meV per atom below the crystal."]}, "run_times": {"this_property": ["r²SCAN single point, 2 runs (10 atoms): 7 s (81 k-points) and 14 s (320 k-points) on 4 vCPUs (AMD EPYC).", "r²SCAN single point with band energies, 3 runs (10 atoms, 81 k-points): from 9 s (bands at 38 k-points) to 11 s (bands at 61 k-points) on 4 vCPUs (AMD EPYC), summing to 31 s.", "r²SCAN+SOC single point with band energies (10 atoms, 81 k-points, with a search for the band edges over many further k-points): 11 s on 16 vCPUs (AMD EPYC).", "Together these used 6.4 vCPU-minutes."]}}